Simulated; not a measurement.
{"formula": "Fr3LaSb2O6", "space_group": "P-3m1", "property": "refractive index and optical absorption", "method": {"name": "r²SCAN by independent particles, moved to HSE06's gap, without excitons, local fields, phonons or spin–orbit coupling", "program": "dft", "known_error": "In our tests on 54 crystals with direct gaps over 1.2 eV, it missed the refractive index measured below the gap by 3% on average, while Abbe numbers were about a quarter too high, and absorption near the edge was often only half the measured."}, "notes": ["r²SCAN misplaces the f levels of La, so the transitions from or to them are unreliable.", "The onsets share the error of HSE06's gap. In our tests on 31 oxides and halides of Zn, Cd, Ga, In, Ge, Sn or Sb, HSE06's gap was nearly always narrower than the measured one, by 0.55 eV on average.", "The remaining notes are on the crystal's structure and ground state.", "Nearly all the compounds of Fr from which the hull is built are copies of like elements' compounds, so a missing competing phase is likelier than usual.", "The gap in r²SCAN is typically 20 to 30% too narrow, by our tests."], "values": {"refractive_index_at_long_wavelengths": 1.91, "electronic_permittivity": 3.65, "refractive_index_at_589_nm": 1.97, "refractive_index_at_589_nm_by_polarisation": {"across c": 1.99, "along c": 1.91}, "birefringence_at_long_wavelengths": 0.067, "birefringence_at_589_nm": 0.081, "abbe_number": 22, "onset_of_direct_absorption_at_1_per_μm_eV": 4.06, "onset_above_band_gap_eV": 0.08, "onset_of_direct_absorption_at_10_per_μm_eV": 4.14, "direct_absorption_at_589_nm_per_μm": 0, "efficiency_of_an_ideal_solar_cell_0.5_μm_thick_by_direct_absorption_percent": 0.0}, "structure": {"cell": {"a": 6.466, "c": 8.125}, "sites": [["Fr", "1a", 0, 0, 0], ["Fr", "2d", "1/3", "2/3", 0.3241], ["La", "1b", 0, 0, 0.5], ["Sb", "2d", "1/3", "2/3", 0.7812], ["O", "6i", 0.179, 0.821, 0.6708]], "relaxed_in": "r²SCAN", "starting_structure": "a guess, made by putting other elements into another crystal's structure, with its cell estimated from like compounds, by learned potentials and a fit to DFT's volumes"}, "ground_state": {"method": "r²SCAN", "program": "dft", "energy_above_hull_meV_per_atom": 0, "magnetic_order": "none"}, "notes_on_the_results": {"notes": ["Every transition is moved up by 0.64 eV, which makes the least direct gap 4.06 eV, as in HSE06. The band gap in HSE06 is 3.99 eV, and without phonons nothing is absorbed between the two.", "The transition across r²SCAN's least direct gap, at Γ, is allowed: its Kane energy 2|p|²/m is 2.11 eV, as a mean over polarisations (3.2 across c and 0.00 along c). That is summed over the 2 transitions within about 0.03 eV of the lowest.", "The polarisations' onsets lie close together: their spread, from where one reaches 1 per μm to where all do, is 0.05 eV.", "Up to 11 eV, the mean ε₂, smoothed by 0.1 eV, has peaks of 2.6 at 4.4 eV, 2.7 at 5.1 eV, 3.9 at 6.8 eV and 2.8 at 10.3 eV."]}, "run_times": {"this_property": ["HSE06 single point with band energies (12 atoms, 18 k-points, bands at 4 k-points): 9 s on 16 vCPUs (AMD EPYC).", "r²SCAN single point with independent-particle optics, 2 runs (12 atoms, 72 k-points): 19 s (1 k-point for the optics, 37 empty bands) and 11 min (67 empty bands, k·p interpolation between the k-points) on 4 vCPUs (Intel Xeon).", "Together these used 47 vCPU-minutes."]}}